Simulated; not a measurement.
{"formula": "Ta2NbGa", "space_group": "P4/mmm", "property": "electric field gradients and quadrupole couplings", "method": {"name": "r²SCAN", "program": "dft", "known_error": "In our tests on 74 crystals, 83 quadrupole couplings of various elements lay typically 10% from the measured ones, and within 25% four times in five, though small ones can be far off."}, "notes": ["The gradients are for atoms at rest. Vzz is the tensor's principal value of largest size. A coupling is the size of eQVzz/h, for the isotope's tabulated quadrupole moment Q (Stone, IAEA, INDC(NDS)-0833, 2021).", "Spin–orbit coupling is left out, which can move the gradients at and beside Ta. In our tests it moved some heavy elements' by next to nothing, and Bi's in Bi₂Se₃ by over half."], "caution": "Some of these results are doubtful; see the notes after them.", "structure": {"cell": {"a": 4.388, "c": 3.55}, "sites": [["Ta", "2e", 0, 0.5, 0.5], ["Nb", "1a", 0, 0, 0], ["Ga", "1c", 0.5, 0.5, 0]], "relaxed_in": "r²SCAN", "starting_structure": "a calculated one from the Alexandria database"}, "values": {"sites": {"Ta": {"Vzz_1e21_V_per_m2": -23.6, "asymmetry": 0.03, "isotope": "181Ta", "quadrupole_coupling_size_MHz": 1807, "highest_NQR_line_MHz": 387}, "Nb": {"Vzz_1e21_V_per_m2": -4.79, "asymmetry": 0.0, "isotope": "93Nb", "quadrupole_coupling_size_MHz": 37.1, "highest_NQR_line_MHz": 6.18}, "Ga": {"Vzz_1e21_V_per_m2": 2.04, "asymmetry": 0.0, "Vzz_axis": "along c", "isotope": "69Ga", "quadrupole_coupling_size_MHz": 8.43, "highest_NQR_line_MHz": 4.21}}}, "ground_state": {"method": "r²SCAN", "program": "dft", "energy_above_hull_meV_per_atom": 88, "magnetic_order": "none"}, "notes_on_the_results": {"notes": ["By Löwdin's projections, Ga's p orbital along the axis of Vzz holds 0.83 electrons, and the two across it 0.94 each on average. These counts move charge from anions to cations, so they compare only between sites with like neighbours, and to about 0.03 electron. In our tests an imbalance of under 0.2 electron followed the gradient poorly.", "At Ta and Nb, a coarser mesh of k-points may change the gradient by up to a quarter, or by 0.04 × 10²¹ V/m² where it is small."]}, "run_times": {"this_property": ["r²SCAN single point with electric field gradients (4 atoms, 14,256 k-points): 7 s on 16 vCPUs (AMD EPYC).", "r²SCAN single point with electric field gradients (4 atoms, 5,408 k-points): 37 s on 4 vCPUs (Intel Xeon).", "r²SCAN single point (4 atoms, 3,146 k-points): 24 s on 4 vCPUs (Intel Xeon).", "Together these used 5.9 vCPU-minutes."]}}